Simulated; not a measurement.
{"formula": "Y2MnSi", "space_group": "Amm2", "property": "optical response and colour of a metal", "method": {"name": "r²SCAN", "program": "dft", "known_error": "In our tests on 21 metals, its reflectance near 633 nm missed the measured one by 4 percentage points in the median, but by 19 to 28 in copper, TiN and AuAl₂, and in an earlier test by 38 in VN."}, "notes": ["The spectrum is that of independent particles, without local fields or spin–orbit coupling. The free electrons' damping isn't calculated, but taken as 0.1 eV. The transitions between bands are smeared by 0.1 eV, and their lifetimes, which would smooth peaks and dips, are left out.", "A reflectance is a flat surface's at normal incidence, and the colour is that of its mirror reflection in daylight. They and ε are means over polarisations. The film is free-standing and has that mean ε, and the sunlight is AM1.5G. The sphere is far smaller than the wavelength, and a value for a range is a mean over photon energy.", "These are the figures of the magnetic order that is given, and can change much with that order. The plasma energy and colour can be far off if the moments are false.", "The lowest plasmon is taken as the first energy at which ε₁ rises through zero with an ε₂ under 2, or under 5 if that zero is sharp. The strongest peak of energy loss can lie far higher. Over 8 eV ε₁ often grazes zero, so the plasmon can be many eV wide, and another zero could have counted. Its energy hasn't been tested against measurement.", "The remaining notes are on the crystal's structure and ground state.", "r²SCAN can give a metal moments that are too large, or that the real one lacks, and can choose the wrong order."], "values": {"unscreened_plasma_energy_of_free_electrons_eV": 2.27, "least_unscreened_plasma_energy_over_polarisations_eV": 1.47, "polarisation_of_plasmon_and_onset": "along b", "lowest_plasmon_eV": 13.93, "interband_onset_eV": null, "reflectance_percent": {"450 nm": 46, "550 nm": 50, "633 nm": 49, "650 nm": 49}, "permittivity_at_633_nm": {"ε1": 4.1, "ε2": 18}, "interband_ε2": {"0.5 eV": 13, "0.75 eV": 18, "1 eV": 25, "1.25 eV": 23, "1.5 eV": 19, "2 eV": 18, "3 eV": 10, "5 eV": 7.1}, "colour_CIELAB": {"L*": 76, "a*": -4, "b*": 3, "C*": 5}, "sunlight_absorbed_by_an_opaque_piece_percent": 51, "daylight_through_a_10_nm_film_percent": 26, "width_of_hyperbolic_range_eV": 0.0, "absorption_of_a_small_sphere_in_water_um2_per_um3": {"400 to 700 nm": 18, "700 to 1350 nm": 5.1}, "mean_interband_ε2_from_800_to_2500_nm": 21}, "structure": {"cell": {"a": 4.143, "b": 4.073, "c": 11.121}, "sites": [["Y", "2a", 0, 0, 0], ["Y", "2b", 0.5, 0, 0.2853], ["Mn", "2a", 0, 0, 0.7081], ["Si", "2b", 0.5, 0, 0.5746]], "relaxed_in": "r²SCAN", "starting_structure": "a calculated one from the Alexandria database"}, "ground_state": {"method": "r²SCAN", "program": "dft", "energy_above_hull_meV_per_atom": 38, "magnetic_order": "ferromagnetic"}, "notes_on_the_results": {"notes": ["The free electrons' plasma energy is 2.27 eV (2.6 along a, 2.6 along b and 1.5 along c). The plasmon is given for light polarised along b, where the crystal conducts best. That polarisation's ε₁ first rises through zero at 0.50 eV, but with an ε₂ of 23 that is too damped to count as a plasmon. The lowest zero that is sharp, or has little loss, is the plasmon at 13.93 eV.", "Up to 8 eV, the mean ε₂ of the transitions between bands has a local peak of 26 at 1.1 eV. For light polarised along b, the ε₂ of the transitions between bands is already over 1 at 0.3 eV, the lowest energy that is looked at, so no onset is given. A clear window, in which it stays under 1 just above the plasmon, is looked for only where the plasmon lies under 5 eV.", "At 633 nm, depending on the polarisation, it reflects 53% along a, 44% along b and 49% along c, a contrast of 9 points.", "The absorption of a small sphere of it in water has no strong, clear peak between 0.5 and 5 eV, but rises to 56 μm² per μm³ by 5 eV. The sphere's plasmon needs ε₁ near −3.5 and a small ε₂.", "From 5.05 eV to 5.84 eV, ε₁ is negative for one polarisation and positive for another, and that is the widest of several such stretches. But to count as hyperbolic it has to be larger in size than ε₂ in both, and no such range is 0.05 eV wide. Within that stretch it comes nearest at 5.77 eV, where ε is −0.64 + 7.8i along a, 0.11 + 6.5i along b and 0.74 + 8.0i along c."]}, "run_times": {"this_property": ["r²SCAN single point with independent-particle optics (4 atoms, 2,304 k-points, 65 bands, k·p interpolation between the k-points, spin-polarised): 54 s on 16 vCPUs (AMD EPYC)."]}}